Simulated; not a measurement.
{"series": "Mn adatoms on faces of Rh", "what_changes": "the face", "about": "These values are gathered from the members' own records, and the series may have further members that aren't given here. A pair of members is compared in the methods that have both. The methods disagree on it if two put it in opposite orders, each by more than any stated margin, and it's otherwise too close to tell if one is within that margin. Signs are counted likewise. A percentage is null where the mean size is within the margin. Agreement between methods doesn't show that they're right.", "quantities": [{"quantity": "barrier for hopping, in the easiest direction, in eV", "methods_and_checks": ["Plane-wave PAW in the DFT code. Sites and paths were searched on a learned potential that was corrected to each member's first method, and were converged in every semilocal one, while any hybrid's values are single points. A barrier for hopping is the highest saddle on the lowest route that was found from the adatom's lowest site to a copy of it, less that site's energy. On flat faces, mostly of metals, r²SCAN+rVV10's barriers have a median error of 26% against 87 measurements, which misses our mark of 20%."], "members": [{"member": "Rh(100)", "note": "Its own record lists a doubt.", "r²SCAN+rVV10": 0.641, "PBEsol": 0.71, "RPBE": 0.592}, {"member": "Rh(110)", "note": "Its own record lists a doubt.", "PBEsol": 0.372, "r²SCAN+rVV10": 0.299, "RPBE": 0.311}, {"member": "Rh(111)", "note": "Its own record lists a doubt.", "PBEsol": 0.14, "r²SCAN+rVV10": 0.113, "RPBE": 0.113}], "agreement": {"margin": 0.02, "all methods": {"on_each_member's_sign": {"agree": 3, "disagree": 0}, "on_each_pair's_order": {"agree": 3, "disagree": 0}}, "PBEsol against r²SCAN+rVV10": {"on_each_member's_sign": {"agree": 3, "disagree": 0}, "on_each_pair's_order": {"agree": 3, "disagree": 0}, "mean_difference": 0.0563, "mean_absolute_difference_as_percent_of_the_mean_size": 16.0, "mean_absolute_difference_in_changes_between_members_as_percent_of_their_mean_size": 8.7}, "RPBE against r²SCAN+rVV10": {"on_each_member's_sign": {"agree": 3, "disagree": 0}, "on_each_pair's_order": {"agree": 3, "disagree": 0}, "mean_difference": -0.0123, "mean_absolute_difference_as_percent_of_the_mean_size": 5.8, "mean_absolute_difference_in_changes_between_members_as_percent_of_their_mean_size": 11.6}}}, {"quantity": "adsorption energy, in eV", "methods_and_checks": ["Plane-wave PAW in the DFT code. Sites and paths were searched on a learned potential that was corrected to each member's first method, and were converged in every semilocal one, while any hybrid's values are single points. An adsorption energy is from the clean slab and the free atom, and is negative where the atom binds. Against 26 measured adsorption energies of metal atoms, nearly all on metals, r²SCAN+rVV10's median error is 26% (0.53 eV; always guessing the measured median gives 15%), and it binds too strongly in 21. That misses our mark of 10%."], "members": [{"member": "Rh(100)", "note": "Its own record lists a doubt.", "r²SCAN+rVV10": -4.22, "PBEsol": -4.49, "RPBE": -3.497}, {"member": "Rh(110)", "note": "Its own record lists a doubt.", "PBEsol": -4.643, "r²SCAN+rVV10": -4.213, "RPBE": -3.599}, {"member": "Rh(111)", "note": "Its own record lists a doubt.", "PBEsol": -3.982, "r²SCAN+rVV10": -3.719, "RPBE": -3.054}], "agreement": {"margin": 0.02, "all methods": {"on_each_member's_sign": {"agree": 3, "disagree": 0}, "on_each_pair's_order": {"agree": 2, "disagree": 0, "too_close_to_tell": 1}}, "PBEsol against r²SCAN+rVV10": {"on_each_member's_sign": {"agree": 3, "disagree": 0}, "on_each_pair's_order": {"agree": 2, "disagree": 0, "too_close_to_tell": 1}, "mean_difference": -0.321, "mean_absolute_difference_as_percent_of_the_mean_size": 7.9, "mean_absolute_difference_in_changes_between_members_as_percent_of_their_mean_size": 33.3}, "RPBE against r²SCAN+rVV10": {"on_each_member's_sign": {"agree": 3, "disagree": 0}, "on_each_pair's_order": {"agree": 2, "disagree": 0, "too_close_to_tell": 1}, "mean_difference": 0.667, "mean_absolute_difference_as_percent_of_the_mean_size": 16.5, "mean_absolute_difference_in_changes_between_members_as_percent_of_their_mean_size": 21.8}}}]}